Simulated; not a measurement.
{"material": "amorphous SiO₂/largely crystalline HfO₂ with an oxide layer of 75% Sr and 25% Pr", "family": "dipole layers between amorphous silica and largely crystalline hafnia", "design": {"dopant": "Sr", "codopant": "Pr", "share": 25}, "added_cations_1e14_per_cm2": {"Pr": 1.81, "Sr": 5.44}, "method": "Learned potentials made this structure. NEP89 quenched the two films, and PET-MAD relaxed them, and then, with every mass set to 25 u, melted the middle of the stack at 5000 K, held it at 3200 K for 4.5 ps, cooled it to 1400 K in 9 ps and then to 100 K, and relaxed it. r²SCAN in our DFT code at 500 eV (PAW, Γ point, dipole correction) then relaxed it for up to 12 steps, towards 0.12 eV/Å. Atoms tagged 0 stayed where the potentials put them, and those tagged 2 moved as one body. The undoped stacks' and crystalline oxides' values were calculated beforehand in our DFT code, with the same PAW files. A threshold shift is the vacuum step of a blank, which is the same stack with a layer of HfO₂, less this stack's. The learned potential is poor for open 4f shells, so it melted La in place of Pr, and only the DFT relaxation tells the two apart. There Pr is trivalent, with its 4f electrons held in the core, so their levels are left out of the gap.", "check_against_measurements": "This method missed its check: for six elements, differences between mean shifts were 0.32 V off, where 0.25 was allowed and predicting no change gives 0.44. That supports a large change's direction, and not its size. The other quantities are unchecked. No measured shift was compared for Pr. Measured with Sr alone, in other stacks: the most negative of five caps of unknown dose (Kirsch et al., Applied Physics Letters, 2008), whose shifts were 0.25 to 0.6 V in size (Sivasubramani et al., VLSI Symposium 2007).", "limits": "There is no silicon channel, gate metal or fixed charge, and the layer was put at the interface by hand. The potentials have no explicit long-range electrostatics. PET-MAD's energies favour large dipoles more than r²SCAN's do, so it probably exaggerates differences between layers. The slab's free faces can set its gap. The melt's height is fixed by an assumed volume for each oxide, which the added thickness mostly repeats.", "note": "This is one small glass. Its step scatters from glass to glass by 0.6 to 1.2 V, depending on the layer, so only the mean of many is a prediction. A state's shares are as our DFT code divides it among the atoms, and another division would give other shares.", "caution": "Some of these results are doubtful; see the notes after them.", "zero_of_the_shifts": "The blank only adds HfO₂ to HfO₂, which should shift nothing, yet its vacuum step lies 0.26 ± 0.05 V from that of the stack with no layer, for an unknown cause. So the zero of these shifts is unsure by about that much, and those from the blank were mostly more negative than the measured ones.", "threshold_shift_of_all_cells_V": {"mean": -0.888, "standard_error": 0.077, "cells": 127, "mean_from_the_stack_with_no_layer": -0.621}, "r2SCAN": {"vacuum_step_hafnia_less_silica_eV": 1.331, "slab_gap_eV": 2.805, "highest_filled_state_shares": {"O": 0.95, "Si": 0.0, "Hf": 0.05, "Sr": 0.0, "Pr": 0.0}, "lowest_empty_state_shares": {"O": 0.72, "Si": 0.23, "Hf": 0.0, "Sr": 0.04, "Pr": 0.01}, "threshold_shift_V": -2.476, "largest_force_left_eV_per_angstrom": 0.203, "dopants": {"Pr": {"effective_coordination_number": 4.78, "oxygen_bond_angstrom": 2.376, "share_of_its_oxygens_on_Si": 0.3, "share_of_its_oxygens_on_Hf": 0.8}, "Sr": {"effective_coordination_number": 5.06, "oxygen_bond_angstrom": 2.505, "share_of_its_oxygens_on_Si": 0.44, "share_of_its_oxygens_on_Hf": 0.63}}, "Si_O_Si_bridges": 43, "oxygens_on_one_Si": 10, "O_O_bonds": 0}, "structure_from_the_learned_potentials": {"cell_angstrom": [10.5, 10.5, 29.0], "elements": "O O O O O O O O O Si O O Si Si O Si Si Si O O O O O O O Si O O O O O Si O O O O O O O O O O Si Si Si O Si O O O Si O O O Si Si O O Si Si Si O Si O Si Si O O Si O Si Si O Hf O O Hf Hf Hf O O Hf Hf O O O O Hf O O O O Hf Hf Hf Hf Hf O O O O Hf Hf O O O Hf O Hf O O O Hf Hf O O Hf O O Hf O Hf O O O Hf Hf O O O O O O Hf O O O O O O O O O O Sr Pr O Sr Sr Sr O O O O O O O Sr Pr O Sr", "tags": "01101110110101000101001000100111001000011100110111111101000100000100111121112212122111121122111111222112222212221121222222121221111122122212111111111111111111111", "positions_angstrom": [[2.528, 2.356, 7.715], [2.351, 7.741, 11.053], [7.588, 4.108, 11.732], [9.384, 2.866, 5.442], [2.361, 6.495, 13.322], [1.879, 9.124, 13.428], [10.003, 5.173, 12.331], [5.701, 1.542, 8.1], [4.028, 1.888, 10.261], [2.428, 8.473, 9.6], [9.777, 0.232, 5.712], [9.362, 8.326, 10.288], [1.121, 2.605, 8.489], [8.716, 5.264, 11.431], [4.651, 5.591, 5.173], [5.046, 5.304, 8.327], [5.757, 1.38, 6.488], [10.099, 9.629, 9.615], [10.267, 6.33, 7.528], [9.581, 0.404, 10.452], [6.161, 8.542, 7.83], [0.676, 4.146, 8.333], [5.442, 5.645, 18.206], [8.3, 8.687, 6.161], [2.06, 7.514, 8.313], [2.782, 2.344, 6.097], [2.428, 0.69, 11.892], [6.246, 7.569, 5.387], [6.214, 5.723, 7.295], [6.486, 8.556, 10.358], [1.227, 9.577, 9.599], [7.938, 8.221, 11.092], [2.756, 3.814, 5.409], [6.211, 10.37, 6.013], [6.555, 1.988, 10.565], [10.495, 1.789, 7.648], [9.468, 9.701, 8.167], [2.093, 6.323, 6.003], [4.251, 1.66, 5.874], [3.99, 9.009, 9.427], [1.381, 2.29, 10.04], [7.995, 9.535, 12.12], [6.706, 8.83, 6.333], [8.045, 3.649, 6.029], [8.545, 5.641, 16.406], [2.605, 3.42, 12.067], [3.29, 5.213, 5.991], [10.365, 0.004, 12.895], [7.884, 6.701, 11.594], [4.913, 6.608, 9.294], [2.627, 2.149, 11.126], [5.396, 3.981, 9.207], [8.423, 1.69, 12.423], [1.616, 1.307, 14.287], [1.117, 7.121, 7.042], [7.084, 2.591, 12.042], [1.428, 1.684, 5.448], [7.371, 4.934, 5.201], [9.78, 4.975, 8.294], [2.817, 7.921, 12.738], [6.162, 5.963, 5.69], [6.855, 2.518, 6.052], [9.676, 9.382, 6.596], [8.59, 4.231, 7.469], [10.389, 1.69, 6.016], [5.399, 8.163, 9.195], [3.717, 4.89, 7.521], [0.492, 8.458, 6.35], [9.084, 0.301, 11.99], [9.268, 5.216, 9.822], [5.396, 2.377, 9.48], [1.476, 0.192, 13.174], [3.618, 9.167, 23.827], [3.718, 4.367, 18.356], [2.234, 2.909, 17.895], [8.334, 5.958, 18.025], [1.869, 2.766, 23.397], [1.87, 8.015, 23.395], [0.4, 4.103, 18.009], [7.121, 6.726, 23.764], [0.479, 2.953, 16.218], [3.618, 5.351, 22.297], [5.369, 8.014, 23.396], [1.729, 0.443, 18.259], [8.886, 3.302, 18.145], [8.946, 8.51, 17.986], [3.731, 2.935, 19.892], [0.123, 0.101, 22.296], [0.004, 5.637, 19.87], [7.347, 4.491, 16.286], [0.117, 3.916, 23.821], [5.368, 9.481, 22.008], [2.072, 1.746, 19.759], [5.404, 1.67, 19.74], [5.35, 7.079, 19.683], [0.073, 9.672, 18.542], [7.122, 4.304, 18.596], [7.143, 5.609, 20.196], [0.12, 6.727, 23.763], [3.62, 1.476, 23.77], [1.87, 4.23, 22.005], [7.138, 9.713, 18.164], [1.659, 1.301, 16.376], [8.871, 9.485, 22.004], [1.871, 1.504, 21.815], [8.872, 6.756, 21.809], [8.869, 2.764, 23.39], [0.12, 9.168, 23.821], [8.957, 1.846, 19.744], [7.116, 3.915, 23.817], [5.366, 1.502, 21.809], [7.12, 1.475, 23.76], [8.845, 7.103, 19.672], [1.758, 6.966, 19.55], [5.369, 6.753, 21.812], [8.907, 0.557, 18.229], [5.367, 2.765, 23.39], [8.868, 4.233, 22.002], [8.875, 1.505, 21.808], [0.119, 5.35, 22.295], [1.872, 6.752, 21.812], [7.119, 0.099, 22.294], [0.091, 0.4, 20.216], [3.619, 3.918, 23.823], [3.65, 5.541, 20.105], [7.118, 5.35, 22.295], [3.619, 0.1, 22.301], [0.314, 2.881, 19.676], [5.476, 0.475, 18.147], [7.073, 8.19, 19.781], [3.581, 7.988, 19.659], [3.658, 0.411, 20.195], [1.872, 9.479, 22.003], [8.87, 8.017, 23.392], [7.137, 0.337, 20.108], [3.619, 6.725, 23.767], [0.12, 1.476, 23.767], [5.367, 4.232, 22.001], [5.692, 8.187, 17.593], [7.12, 9.166, 23.82], [1.953, 5.469, 18.105], [5.493, 3.083, 18.059], [3.975, 4.73, 16.164], [0.075, 8.197, 20.019], [8.949, 1.638, 16.03], [5.494, 1.76, 16.069], [4.326, 8.41, 12.816], [2.017, 4.4, 14.631], [10.321, 8.03, 15.742], [3.608, 9.492, 17.872], [1.398, 8.19, 17.87], [7.154, 2.874, 20.018], [10.15, 5.421, 16.326], [7.088, 0.14, 16.209], [6.003, 2.189, 13.143], [8.039, 6.874, 15.509], [3.56, 0.783, 16.061], [1.49, 5.35, 11.181], [5.62, 6.393, 16.028], [0.219, 10.372, 16.314], [5.215, 10.452, 12.091]]}, "structure_after_r2SCAN": {"cell_angstrom": [10.5, 10.5, 29.0], "elements": "O O O O O O O O O Si O O Si Si O Si Si Si O O O O O O O Si O O O O O Si O O O O O O O O O O Si Si Si O Si O O O Si O O O Si Si O O Si Si Si O Si O Si Si O O Si O Si Si O Hf O O Hf Hf Hf O O Hf Hf O O O O Hf O O O O Hf Hf Hf Hf Hf O O O O Hf Hf O O O Hf O Hf O O O Hf Hf O O Hf O O Hf O Hf O O O Hf Hf O O O O O O Hf O O O O O O O O O O Sr Pr O Sr Sr Sr O O O O O O O Sr Pr O Sr", "tags": "01101110110101000101001000100111001000011100110111111101000100000100111121112212122111121122111111222112222212221121222222121221111122122212111111111111111111111", "positions_angstrom": [[2.528, 2.356, 7.715], [2.434, 7.643, 10.968], [7.609, 4.125, 11.686], [9.384, 2.866, 5.442], [2.441, 6.49, 13.271], [2.032, 9.082, 13.2], [10.043, 5.088, 12.258], [5.701, 1.542, 8.1], [4.052, 1.897, 10.147], [2.468, 8.466, 9.572], [9.777, 0.232, 5.712], [9.383, 8.288, 10.272], [1.121, 2.605, 8.489], [8.741, 5.271, 11.411], [4.651, 5.591, 5.173], [5.046, 5.304, 8.327], [5.757, 1.38, 6.488], [10.112, 9.59, 9.614], [10.267, 6.33, 7.528], [9.625, 0.377, 10.445], [6.161, 8.542, 7.83], [0.676, 4.146, 8.333], [6.405, 5.564, 17.704], [8.3, 8.687, 6.161], [2.06, 7.514, 8.313], [2.782, 2.344, 6.097], [2.448, 0.581, 11.609], [6.246, 7.569, 5.387], [6.214, 5.723, 7.295], [6.551, 8.488, 10.325], [1.238, 9.537, 9.585], [7.963, 8.208, 11.105], [2.756, 3.814, 5.409], [6.211, 10.37, 6.013], [6.62, 2.016, 10.518], [10.495, 1.789, 7.648], [9.468, 9.701, 8.167], [2.093, 6.323, 6.003], [4.251, 1.66, 5.874], [4.004, 9.014, 9.37], [1.379, 2.337, 10.036], [8.071, 9.51, 12.121], [6.706, 8.83, 6.333], [8.045, 3.649, 6.029], [9.494, 5.43, 15.837], [2.778, 3.35, 12.004], [3.29, 5.213, 5.991], [10.443, 0.033, 12.88], [7.932, 6.702, 11.658], [4.908, 6.61, 9.28], [2.688, 2.112, 11.029], [5.428, 3.989, 9.186], [8.498, 1.697, 12.375], [1.98, 1.288, 13.938], [1.117, 7.121, 7.042], [7.164, 2.594, 11.972], [1.428, 1.684, 5.448], [7.371, 4.934, 5.201], [9.78, 4.975, 8.294], [2.974, 7.834, 12.592], [6.162, 5.963, 5.69], [6.855, 2.518, 6.052], [9.676, 9.382, 6.596], [8.59, 4.231, 7.469], [10.389, 1.69, 6.016], [5.418, 8.17, 9.214], [3.717, 4.89, 7.521], [0.492, 8.458, 6.35], [9.121, 0.277, 11.983], [9.224, 5.253, 9.782], [5.441, 2.382, 9.47], [1.579, 0.129, 12.956], [4.578, 9.042, 23.272], [4.695, 4.253, 17.851], [3.36, 2.703, 17.324], [9.252, 5.843, 17.43], [2.83, 2.642, 22.842], [2.83, 7.89, 22.84], [1.301, 4.004, 17.644], [8.081, 6.601, 23.208], [1.383, 2.808, 15.921], [4.579, 5.226, 21.742], [6.33, 7.89, 22.84], [2.74, 0.259, 17.734], [9.84, 3.225, 17.712], [9.872, 8.402, 17.413], [4.7, 2.837, 19.413], [1.083, -0.023, 21.741], [0.939, 5.496, 19.248], [8.318, 4.256, 15.754], [1.077, 3.792, 23.266], [6.328, 9.357, 21.452], [3.097, 1.595, 19.223], [6.362, 1.548, 19.209], [6.294, 6.968, 19.186], [1.017, 9.546, 17.969], [8.081, 4.191, 18.114], [8.122, 5.529, 19.652], [1.08, 6.603, 23.208], [4.581, 1.352, 23.214], [2.83, 4.106, 21.45], [8.067, 9.663, 17.546], [2.589, 1.182, 15.936], [9.832, 9.361, 21.448], [2.832, 1.379, 21.26], [9.833, 6.632, 21.254], [9.83, 2.64, 22.835], [1.08, 9.044, 23.266], [9.898, 1.695, 19.2], [8.077, 3.79, 23.261], [6.326, 1.378, 21.254], [8.081, 1.351, 23.205], [9.761, 7.011, 19.093], [2.723, 6.845, 18.972], [6.33, 6.629, 21.257], [9.85, 0.459, 17.632], [6.328, 2.64, 22.835], [9.829, 4.109, 21.447], [9.835, 1.381, 21.252], [1.079, 5.226, 21.74], [2.832, 6.628, 21.257], [8.08, -0.026, 21.739], [1.014, 0.249, 19.644], [4.58, 3.793, 23.268], [4.577, 5.452, 19.561], [8.079, 5.226, 21.74], [4.58, -0.025, 21.746], [1.326, 2.712, 19.162], [6.347, 0.375, 17.576], [7.985, 8.095, 19.157], [4.541, 7.878, 19.024], [4.639, 0.281, 19.65], [2.832, 9.354, 21.448], [9.831, 7.893, 22.836], [8.099, 0.227, 19.505], [4.579, 6.601, 23.212], [1.08, 1.351, 23.212], [6.327, 4.107, 21.446], [6.694, 8.146, 16.858], [8.08, 9.042, 23.265], [2.918, 5.31, 17.519], [6.458, 3.006, 17.601], [5.006, 4.538, 15.679], [1.026, 8.045, 19.433], [9.928, 1.531, 15.409], [6.355, 1.835, 15.623], [4.483, 8.274, 12.672], [2.827, 4.412, 14.607], [11.259, 7.818, 15.23], [4.568, 9.298, 17.196], [2.35, 8.015, 17.284], [8.107, 2.759, 19.522], [11.098, 5.249, 15.788], [7.984, 0.206, 15.626], [6.113, 2.273, 13.118], [8.976, 6.639, 14.909], [4.406, 0.632, 15.18], [1.551, 5.249, 11.246], [6.659, 6.269, 15.516], [1.178, 10.192, 15.854], [4.835, 10.633, 12.834]]}, "notes_on_the_results": {"known_limit": "Where our DFT code holds a lanthanide's 4f shell in the core, it uses pslibrary's PAW files with an added f projector. That projector was set by agreement with VASP, so a repeat in VASP isn't wholly independent. "}, "run_times": ["melt and quench of 2 cells with the learned potential PET-MAD, 64 runs (161 atoms): 2,069 to 5,123 s each on 4 vCPUs (AMD EPYC, Intel Xeon).", "r²SCAN relaxation in our DFT code, 127 runs (161 atoms): 134 to 1,292 s each on 16 vCPUs (AMD EPYC, Intel Xeon).", "HSE06 single point in our DFT code, 4 runs (161 atoms): 418 to 782 s each on 16 vCPUs (AMD EPYC, Intel Xeon)."]}